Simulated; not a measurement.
{"formula": "C4H8N2NiO6", "space_group": "P2_1/c", "property": "band gap", "method": {"name": "HSE06, without phonons or spin–orbit coupling", "program": "dft", "known_error": "In our tests on 44 magnetic insulators of 3d metals, HSE06 missed the measured gap, mostly an edge of absorption, by 0.7 eV on average, and was usually too wide."}, "notes": ["Excitations within a partly filled d shell can absorb light far below this gap.", "Coordinates of k are in the reciprocal axes of the conventional cell.", "The remaining notes are on the crystal's structure and ground state.", "r²SCAN+U+rVV10 can choose the wrong magnetic order, or give one to a crystal that really has none."], "structure": {"cell": {"a": 7.279, "b": 7.936, "c": 8.267, "beta": 117.42}, "sites": [["N", "4e", 0.3561, 0.0882, 0.7525], ["H", "4e", 0.1018, 0.725, 0.8293], ["H", "4e", 0.2428, 0.1355, 0.6322], ["H", "4e", 0.3222, 0.0521, 0.8542], ["H", "4e", 0.418, 0.6235, 0.8269], ["Ni", "2a", 0, 0, 0], ["C", "4e", 0.0042, 0.2, 0.289], ["C", "4e", 0.4494, 0.584, 0.7148], ["O", "4e", 0.0471, 0.2449, 0.9456], ["O", "4e", 0.0776, 0.0666, 0.2614], ["O", "4e", 0.3054, 0.5373, 0.5659]], "relaxed_in": "r²SCAN+U+rVV10 (U = 2.4 eV on Ni)", "starting_structure": "a measured one from the Crystallography Open Database"}, "values": {"band_gap_eV": 5.65, "gap_type": "indirect", "valence_top_at": "zone-boundary point k = (0, 0.5, 0)", "conduction_bottom_at": "zone-boundary point k = (0.5, 0, 0)", "least_direct_gap_eV": 5.7, "least_direct_gap_at": "zone-boundary point k = (0.5, 0, 0)", "sizes_of_the_largest_moments_within_atomic_spheres_μB": {"Ni": 1.73}}, "ground_state": {"method": "r²SCAN+U+rVV10", "program": "dft", "energy_above_hull_meV_per_atom": 123, "band_gap_eV": 4.39, "magnetic_order": "antiferromagnetic"}, "run_times": {"this_property": ["HSE06 single point with band energies (42 atoms, 20 k-points, bands at 6 k-points, spin-polarised): 64 s on 16 vCPUs (AMD EPYC)."]}}